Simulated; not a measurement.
{"formula": "KMgTiBr6", "space_group": "Cc", "property": "refractive index and optical absorption", "method": {"name": "r²SCAN+U+rVV10 by independent particles, moved to HSE06's gap, without excitons, local fields, phonons or spin–orbit coupling", "program": "dft", "known_error": "We have no test on magnets, and in our tests on 54 other crystals with direct gaps over 1.2 eV, it missed the refractive index measured below the gap by 3% on average."}, "notes": ["In a magnet one shift for all transitions is crude, and those within an ion's own shell, which colour many such crystals, are missing.", "The onsets share the error of HSE06's gap. In our tests on 44 magnetic insulators of 3d metals, HSE06 missed the measured gap, mostly an edge of absorption, by 0.7 eV on average, and was usually too wide.", "Coordinates of k are in the reciprocal axes of the conventional cell.", "The remaining notes are on the crystal's structure and ground state.", "The crystal's structure is within 0.1 Å of space group P-31c.", "In our tests on five chlorides and bromides, the gap in r²SCAN with a U was up to 1.5 eV too narrow.", "r²SCAN+U+rVV10 can choose the wrong magnetic order, or give one to a crystal that really has none.", "A U can give moments to a compound with one d electron that really has none, as it does the metal SrVO₃, and VO₂, whose ions really pair.", "With a U, an order of the d orbitals can distort a crystal far more than it really does."], "caution": "Some of these results are doubtful; see the notes after them.", "structure": {"cell": {"a": 6.811, "b": 11.814, "c": 13.973, "beta": 90.1}, "sites": [["K", "4a", 0, 0.0006, 0], ["Mg", "4a", 0.0048, 0.3351, 0.75], ["Ti", "4a", 0.0006, 0.3329, 0.25], ["Br", "4a", 0.1285, 0.4969, 0.1406], ["Br", "4a", 0.1813, 0.1861, 0.1433], ["Br", "4a", 0.1918, 0.183, 0.6426], ["Br", "4a", 0.3122, 0.3157, 0.3569], ["Br", "4a", 0.3192, 0.3129, 0.8594], ["Br", "4a", 0.3703, 0.005, 0.8571]], "relaxed_in": "r²SCAN+U+rVV10 (U = 1.4 eV on Ti)", "starting_structure": "a calculated one from the Alexandria database"}, "values": {"refractive_index_at_long_wavelengths": 1.82, "electronic_permittivity": 3.31, "refractive_index_at_589_nm": 1.87, "refractive_index_at_589_nm_by_polarisation": {"at 13° from c": 1.86, "along b": 1.88, "at 13° from a": 1.88}, "birefringence_at_long_wavelengths": 0.022, "birefringence_at_589_nm": 0.027, "abbe_number": null, "onset_of_direct_absorption_at_1_per_μm_eV": 3.77, "onset_above_band_gap_eV": 1.12, "onset_of_direct_absorption_at_10_per_μm_eV": 3.96, "direct_absorption_at_589_nm_per_μm": 0, "efficiency_of_an_ideal_solar_cell_0.5_μm_thick_by_direct_absorption_percent": 2.7}, "ground_state": {"method": "r²SCAN+U+rVV10", "program": "dft", "energy_above_hull_meV_per_atom": 21, "magnetic_order": "ferromagnetic", "kind_of_order_is_decided_in_this_method": false}, "notes_on_the_results": {"notes": ["Every transition is moved up by 0.94 eV, which makes the least direct gap 2.65 eV, as in HSE06. That is also its band gap.", "The transition across r²SCAN+U+rVV10's least direct gap, at the zone-boundary point k = (0, 1, 0), is forbidden or nearly so: its Kane energy 2|p|²/m is under 0.01 eV. The first transition at that point whose mean Kane energy is 1 eV or more lies 2.30 eV higher.", "Direct absorption that is under 1 per μm, but can still matter in a thick piece, begins at the least direct gap of 2.65 eV.", "Some polarisation reaches 1 per μm at 2.82 eV, but from 2.98 to 3.75 eV none does, and only at 3.85 eV do they all. The first polarisation lies at 4° from c and the last at 16° from c, 13° apart. In between, the strongest absorption falls back to 0.00 per μm, at 3.22 eV.", "Up to 10 eV, the mean ε₂, smoothed by 0.1 eV, has peaks of 0.98 at 4.0 eV, 1.6 at 5.0 eV and 2.4 at 6.2 eV.", "The mean index rises by 0.0464 from 656 to 486 nm, for an Abbe number of 18.8, which doesn't count, since the crystal absorbs at or near those wavelengths.", "Sunlight (AM1.5G) offers 4.5 mA/cm² above the band gap of 2.65 eV, of which a film 500 nm thick on a mirror, with no reflection at its front, absorbs 1.3. With only the radiative loss of a perfect absorber with that gap, a film's efficiency would be 2.7%.", "A weaker band lies below the main absorption, and the onset at 1 per μm may be either's.", "The remaining notes are on the crystal's structure and ground state.", "The crystal's relaxation began in space group P-31c with 18 atoms in the primitive cell, and didn't keep that symmetry.", "The magnetic order is undecided, since the lowest states are too close to rank with confidence."]}, "run_times": {"this_property": ["HSE06 single point with band energies (18 atoms, 18 k-points, bands at 6 k-points, spin-polarised): 97 s on 32 vCPUs (Intel Xeon).", "r²SCAN+U+rVV10 single point with independent-particle optics (18 atoms, 75 k-points, 182 bands, k·p interpolation between the k-points, spin-polarised): 3.0 min on 16 vCPUs (Intel Xeon).", "r²SCAN+U+rVV10 single point with independent-particle optics (18 atoms, 75 k-points, 1 k-point for the optics, 45 empty bands, spin-polarised): 3.2 min on 16 vCPUs (Intel Xeon).", "Together these used 2.5 vCPU-hours."]}}